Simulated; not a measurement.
{"formula": "CoPdP", "space_group": "P4/nmm", "property": "a calculation that gave no result", "of": {"calculation": "a search for hops in a learned potential", "settings": {"ion": "Co", "by": "vacancy"}}, "method": {"name": "a search for hops in a learned potential, for the crystal as relaxed in r²SCAN", "program": "UPET 0.3.1, and the DFT code"}, "structure": {"origin_choice": 2, "cell": {"a": 3.584, "c": 5.801}, "sites": [["Co", "2a", 0.75, 0.25, 0], ["Pd", "2c", 0.25, 0.25, 0.3808], ["P", "2c", 0.25, 0.25, 0.7806]], "relaxed_in": "r²SCAN", "starting_structure": "a calculated one from the Materials Project"}, "ground_state": {"method": "r²SCAN", "program": "dft", "energy_above_hull_meV_per_atom": 0, "magnetic_order": "none"}, "notes_on_the_results": {"notes": ["No barrier is given for Co by vacancies, since the lowest path that was found between Co's own sites needs a hop of 2.53 Å, while P's lie 2.20 Å from them, so that a cycle of jumps through those, which isn't tried, may be lower. So DFT had no sound path to calculate. The search ran in the learned potential PET-MAD, in a supercell of 48 atoms that repeats every 9.2 Å, with the crystal's lattice held. The vacancy and its saddles were then relaxed again in a cell of 288 atoms (15.4 Å), whose energies are given. Energies are counted from the vacancy's lowest form. The lowest hops are one of 2.53 Å along ⟨110⟩, with its saddle at 2.43 eV; one of 5.80 Å along c, at 3.75 eV. Of 3 candidate hops, 2 were followed to a saddle. The search dropped 1 of the 3 beforehand, for lying over about 5 eV halfway or for sliding to another resting place. As the potential relaxes them, without DFT, the hops that it followed to a saddle cross the crystal in the ab plane at 2.43 eV, which fails a check and may be far off. That figure doesn't count as a value. Every barrier, place, length and energy here, but the perfect crystal's, comes from structures that the learned potential relaxed and DFT didn't. Within one search, any second potential only recalculates the energies, with no atom moved, and its figures aren't given here."]}, "run_times": {"this_calculation": ["The learned potential PET-MAD, relaxations and nudged elastic bands for a vacancy's hops, then single points of the smaller cell in PET-OMat (47 atoms, at least 2 paths, minima and saddles relaxed again with 287 atoms): 15 min on 16 vCPUs (AMD EPYC)."]}}